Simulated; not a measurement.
{"property": "capture of carriers at a defect's level", "host": "wurtzite GaN", "formula": "GaN", "space_group": "P6_3mc", "defect": "B on a site of Ga next to Mn on a site of Ga", "symbol": "B_Ga–Mn_Ga", "level": "(+2/+1)", "series": ["Capture at the levels of B_Ga–Mn_Ga in wurtzite GaN", "Capture at the (+2/+1) level of B_Ga in wurtzite GaN, alone and with a neighbouring defect", "Capture at the (+2/+1) level of Mn_Ga in wurtzite GaN, alone and with a neighbouring defect"], "method": "Every value is calculated by DFT, and not measured, in our plane-wave PAW DFT code. Each is under its method's name: the screened hybrid HSE06; DD-r²SCAN, which is r²SCAN with a share of 1/ε∞ = 0.184 of unscreened exact exchange; the middle-range hybrid HISS; or plain r²SCAN, whose gap is too narrow. The cell has 156 sites, on r²SCAN's lattice, with one mean-value k-point and smooth cutoffs centred on 480 eV (HSE06 and HISS) and 510 eV (DD-r²SCAN and r²SCAN). Each charge's start came from a search of many sites, shapes and spins in r²SCAN and HSE06, on an earlier build. HSE06 relaxed those starts. To find two states that a downhill path joins, one charge's structure is then given the other charge and relaxed. Each method relaxed both states at those spins, and followed each along the line through the minima, with closed shells kept unpolarised. Lower electronic states were searched for at both minima's structures, and not at the other points. The points take a looser SCF tolerance than the default, which moved a test's energy by under 0.2 meV. Where the carrier leaves its orbital on the defect, the difference of the two curves is extended as a straight line. Levels have Kumagai and Oba's correction (Phys. Rev. B 89, 195205), and count from that method's own band edges. The ions beyond the cell are added, as a second vibration that a point charge displaces, to the relaxation energies, Huang–Rhys factors, light, barriers and cross-sections. Cross-sections follow Alkauskas, Yan and Van de Walle (Phys. Rev. B 90, 075202), on each method's anharmonic curves. All take HSE06's electron–phonon coupling with the bands within 26 meV of the edge, uncorrected for the cell's charge, and a point charge's Sommerfeld factor at HSE06's harmonic mean mass. That analysis is by our own code. There is no spin–orbit coupling, dispersion term, vibrational entropy or narrowing of the gap by vibrations.", "lab_check": {"result": "This kind missed most of the marks that were set before it was compared with measurements. Only its levels passed. The figures are HSE06's, mostly for Si, Ge and GaN, and no gate oxide or silicon nitride was checked.", "levels": "Passed in HSE06 and DD-r²SCAN, and missed in the other two. 55 of 57 were found, and missed by 0.13 eV on average (10% of the gap), and by up to 0.67. DD-r²SCAN's missed by 0.13, HISS's by 0.18 and r²SCAN's by 0.28. Differences within a host missed by 0.14 eV, which is 90% of their mean size, though those over 0.2 eV had the right sign in 93% of pairs. The only three in oxides (Ga₂O₃ and ZnO) were all about 0.4 eV too shallow (34 to 71% of their depth). HSE06's gaps of GaN and AlN are 8% too narrow, and the other hybrids' 5 to 16% too wide. Oxides' gaps may be further off.", "relaxation_energies": "Missed. 20 were too large by 0.17 eV on average (53% of the measured mean), as an offset and not a factor, and the other hybrids' were larger still. In GaN about 0.07 eV of that comes from how the measured ones are defined. Changes within a host were good to 28%, and those over 0.1 eV had the right sign in 96% of pairs. Ten phonon energies were 37% too low, largely as they leave out the ions beyond the cell.", "light": "Missed. All 16 energies were too low, by 0.45 eV on average (17%; DD-r²SCAN's missed by 12% and HISS's by 11%) and by up to 1.3 in ZnO, though changes over 0.2 eV within a host all had the right sign. Ten widths in GaN were within 11% on average, but their order was unreliable.", "cross_sections": "Missed badly. 30 of 44 got a value. The 16 that release under three times their relaxation energy were off by a median factor of 10, and by up to 10⁵. The other 14 were off by a median factor of about 6,000, and by up to 10¹⁰ or more, nearly all too low, as were all 7 at attractive centres.", "barriers": "Missed. The cross-sections' own had a value for only 11, which missed by 0.02 eV on average, or as much as their size. Of the 16 classical barriers on the curves, 8 were under 0.1 eV, and the rest were 0.12 to 2.3 eV. So a high barrier or a small cross-section here doesn't show that the real capture is slow."}, "known_error": "A random sample, of 69 levels of 25 defects, was repeated in HSE06 in a cell about twice as large, at one k-point. In gaps over 2 eV the levels moved by 0.3% of the gap on average, the relaxation energies by 1.5% of their mean and the barriers by 5% of theirs. In narrower gaps those were 1.3%, 7% and 27%, the last mostly in a few cases. Cross-sections typically moved under twofold, but at worst by over 10⁵ (in Ge). By the later, fuller set of those repeats, about one in nine distances between the minima, and one in seven Huang–Rhys factors, moved by 10% or more. Searching 26 crossings in all coordinates changed their barriers by about 20% of their mean, and lowered 5 by over 0.1 eV. In a small cell, VASP's HSE06 repeated 172 sums of the two relaxation energies to 0.3% of their mean in the wider gaps, and to 0.5% in the narrower. In one more it ended in another electronic state, and was 55% higher. A barrier that rests on an extended curve is rough. Searching 61 defects again, with three times the random moves, found a lower state at 7 of their 183 stable charges (4%).", "definitions": "Q is the mass-weighted distance along the straight line from the higher charge's minimum (x = 0) to the lower's (x = 1). A charge's relaxation energy is its energy at the other's structure above its own minimum. Its phonon energy is from the cell's curvature along Q about that minimum, and its Huang–Rhys factor counts the phonons in its relaxation. A barrier on the curves is the least classical energy at which the two states meet, with the carrier at its band's edge. Tunnelling or a crossing off the line can make a real activation energy far lower, and a repulsive centre's field adds to it. Marcus's is (released − λ)²/4λ, for the mean relaxation energy λ, where the two are within twofold. A capture is inverted if it releases more than the final charge's relaxation energy. Light's energies are vertical ones, between the level and that band's edge. They're given where they lie in the gap and both charges keep the carrier on the defect, and don't show that it glows. A width is at half height, for a Gaussian. It takes one vibration along the line for all those in the cell, and so is narrower than they would give wherever soft and stiff ones both take part. A cross-section is for direct capture by many phonons alone, into one final structure, and is the coefficient over √(3kT/m), with the density-of-states mass. It leaves out capture through excited or hydrogen-like states, other vibrations, Auger capture and light, so a real one can be far larger. The carrier is taken to be in its band, though many oxides trap holes by themselves. A host's atom between the sites, with an empty site beside it, has sometimes just swung aside by about 1 Å, with its bonds whole. A small v is a vacancy.", "notes_with_values_in_HSE06_unless_they_name_another_method": ["Some of these results are doubtful; see the notes after them."], "band_gap_eV": {"HSE06": 3.21, "DD-r²SCAN": 3.69, "HISS": 4.06, "r²SCAN": 2.36}, "level_above_valence_band_eV": {"HSE06": 0.67, "DD-r²SCAN": 0.88, "HISS": 0.81, "r²SCAN": 0.56}, "distance_between_the_minima_u½Å": {"HSE06": 3.74, "DD-r²SCAN": 3.75, "HISS": 3.88, "r²SCAN": 3.61}, "longest_move_of_an_atom_Å": {"HSE06": 0.59, "DD-r²SCAN": 0.59, "HISS": 0.62, "r²SCAN": 0.58}, "part_of_each_relaxation_energy_from_ions_beyond_the_cell_eV": 0.14, "states": [{"charge": 2, "net_spin_μB": 2, "structure_in_HSE06": "One B lies 0.51 Å from a 4-fold site of Ga, with 3 N at 1.52 to 1.54 Å. One Mn lies on a 4-fold site of Ga, with 4 N at 1.68 to 1.85 Å. Those two atoms are 3.64 Å apart.", "relaxation_energy_eV": {"HSE06": 1.06, "DD-r²SCAN": 1.1, "HISS": 1.18, "r²SCAN": 0.95}, "phonon_energy_meV": {"HSE06": 37, "DD-r²SCAN": 37, "HISS": 38, "r²SCAN": 36}, "Huang_Rhys_factor": {"HSE06": 27.0, "DD-r²SCAN": 27.0, "HISS": 29.0, "r²SCAN": 24.0}}, {"charge": 1, "net_spin_μB": 3, "structure_in_HSE06": "One B lies on a 4-fold site of Ga, with 4 N at 1.64 to 1.67 Å. One Mn lies on a 4-fold site of Ga, with 4 N at 1.87 to 1.94 Å. Those two atoms are 3.15 Å apart.", "relaxation_energy_eV": {"HSE06": 0.91, "DD-r²SCAN": 0.85, "HISS": 0.82, "r²SCAN": 0.84}, "phonon_energy_meV": {"HSE06": 59, "DD-r²SCAN": 58, "HISS": 59, "r²SCAN": 57}, "Huang_Rhys_factor": {"HSE06": 14.0, "DD-r²SCAN": 14.0, "HISS": 13.0, "r²SCAN": 14.0}}], "electron_capture": {"reaction": "B_Ga–Mn_Ga(+2) + e⁻ → B_Ga–Mn_Ga(+1)", "centre": "attractive", "energy_released_eV": {"HSE06": 2.55, "DD-r²SCAN": 2.81, "HISS": 3.25, "r²SCAN": 1.8}, "barrier_rests_on_an_extended_curve_in": "HSE06, DD-r²SCAN, HISS and r²SCAN", "Marcus's_barrier_eV": {"HSE06": 0.62, "DD-r²SCAN": 0.87, "HISS": 1.26, "r²SCAN": 0.23}, "emitted_light_eV": {"HSE06": 1.64, "DD-r²SCAN": 1.96, "HISS": 2.43, "r²SCAN": 0.96}, "doubts_on_the_cross_section": "An attractive centre often captures much faster through its hydrogen-like states.", "direct_multiphonon_cross_section_at_300_K_cm²": {"HSE06": 1.4e-21, "DD-r²SCAN": 1.2e-24, "HISS": "under 1e-24", "r²SCAN": 5.8e-17}, "in_HSE06": {"coupling_eV_per_u½Å": 0.0082, "coupling_taken_at": "B_Ga–Mn_Ga(+1)", "Sommerfeld_factor_at_300_K": 15.0, "coefficient_at_300_K_cm³_per_s": 3.7e-14, "cross_section_cm²": {"150 K": 4.7e-22, "450 K": 7.1e-21}, "its_activation_energy_near_300_K_eV": 0.08}}, "hole_capture": {"reaction": "B_Ga–Mn_Ga(+1) + h⁺ → B_Ga–Mn_Ga(+2)", "centre": "repulsive", "energy_released_eV": {"HSE06": 0.67, "DD-r²SCAN": 0.88, "HISS": 0.81, "r²SCAN": 0.56}, "barrier_on_the_curves_eV": {"DD-r²SCAN": 0.04}, "Marcus's_barrier_eV": {"HSE06": 0.03, "DD-r²SCAN": 0.0, "HISS": 0.01, "r²SCAN": 0.03}, "absorbed_light_that_frees_the_carrier_eV": {"HSE06": 1.57, "DD-r²SCAN": 1.73, "HISS": 1.63, "r²SCAN": 1.41}, "no_cross_section": "No usable electron–phonon coupling was obtained."}, "agreement_between_methods": {"the_level_lies": {"in the gap's lower half": "HSE06, DD-r²SCAN, HISS and r²SCAN"}, "the_lower_barrier_on_the_curves_is": {"the hole's": "HSE06, DD-r²SCAN, HISS and r²SCAN"}, "the_electron's_capture_is": {"inverted": "HSE06, DD-r²SCAN, HISS and r²SCAN"}, "the_hole's_capture_is": {"not inverted": "HSE06, DD-r²SCAN, HISS and r²SCAN"}, "range_of_λ_among_the_hybrids_as_percent_of_its_mean": 3}, "atoms_in_HSE06": {"orbital_that_takes_the_carrier": "By Löwdin's projections at x = 0.4 and one k-point, which can make like atoms differ, it has 38% on Mn1 (mostly d), 23% on N5 (mostly p), 11% on N4 (mostly p) and 8% on N6 (mostly p), and 2% on the half of the atoms that is furthest from the defect.", "bonds_and_near_distances_that_change_most_Å_from_+2_to_+1": ["N4–B1 2.706 → 1.660", "N4–Mn1 1.684 → 1.935", "N3–B1 1.538 → 1.666", "N1–B1 1.524 → 1.644", "N2–B1 1.527 → 1.647", "N5–Mn1 1.832 → 1.939"], "columns": "atom | place at x = 0, in Å from the defect's middle | move to x = 1, in Å | moments at x = 0 and 1, in μB | Bader charges likewise", "nearest_atoms": ["B1 | -0.78 -1.64 0.11 | 0.00 0.43 -0.16 | 0.00 0.01 | 2.23 2.18", "Mn1 | 0.78 1.64 -0.11 | -0.03 -0.10 0.01 | 2.03 3.00 | 1.69 1.65", "N1 | -2.10 -2.00 -0.56 | -0.04 0.04 -0.04 | 0.00 0.00 | -1.88 -1.79", "N2 | 0.54 -2.02 -0.56 | 0.03 0.05 -0.04 | 0.00 0.00 | -1.87 -1.78", "N3 | -0.78 -1.28 1.61 | -0.01 0.09 0.02 | 0.00 0.00 | -1.86 -1.77", "N4 | -0.64 0.94 -0.70 | -0.09 -0.57 0.14 | -0.07 -0.01 | -1.29 -1.68", "N5 | 0.83 3.38 -0.67 | 0.01 0.01 0.01 | -0.02 0.04 | -1.52 -1.64", "N6 | 2.28 0.73 -0.67 | 0.04 -0.02 0.00 | -0.03 -0.06 | -1.50 -1.52", "N7 | 0.81 1.59 1.74 | -0.01 0.01 0.04 | -0.02 -0.06 | -1.50 -1.51", "Ga1 | -0.76 0.72 -2.71 | -0.02 -0.10 0.09 | 0.01 0.01 | 1.70 1.66"]}, "curves_in_HSE06": {"columns": "x | Q in u½Å | the cell's energy in eV above its own minimum, of B_Ga–Mn_Ga(+2) | of B_Ga–Mn_Ga(+1). Brackets mark a point that the curve leaves out, as one charge's electrons are changing their state there or before it, and a dash one that wasn't obtained.", "points": ["-0.97 | -3.64 | 2.600 | –", "-0.72 | -2.70 | 1.404 | –", "-0.48 | -1.81 | 0.613 | (1.846)", "-0.27 | -1.01 | 0.183 | (1.231)", "0.00 | 0.00 | 0.000 | (0.765)", "0.20 | 0.75 | 0.082 | (0.617)", "0.40 | 1.49 | 0.280 | 0.542", "0.60 | 2.24 | 0.509 | 0.349", "0.80 | 2.99 | 0.707 | 0.130", "1.00 | 3.74 | 0.917 | 0.000", "1.23 | 4.61 | (1.569) | 0.463", "1.26 | 4.70 | – | 0.606", "1.36 | 5.07 | – | 1.456", "1.44 | 5.37 | – | 2.692"]}, "host_crystal": {"primitive_cell_Å": ["3.1839 0.0000 0.0000", "-1.5920 2.7574 0.0000", "0.0000 0.0000 5.1846"], "supercell_matrix": [[3, -1, 1], [-2, -3, 2], [1, -2, -2]], "nearest_image_Å": 12.6, "means_over_directions_in_r²SCAN": {"optical_permittivity": 5.43, "static_permittivity": 9.95, "mean_longitudinal_optical_phonon_meV": 91}, "masses_of_one_band_and_valley_in_HSE06": {"electron": {"density_of_states": 0.2, "harmonic_mean": 0.2}, "hole": {"density_of_states": 1.4, "harmonic_mean": 0.51}}}, "notes_on_the_results": {"notes_with_values_in_HSE06_unless_they_name_another_method": ["When the lowest B_Ga–Mn_Ga(+2) was given an electron, it relaxed to a state 0.08 eV above the lowest B_Ga–Mn_Ga(+1).", "In HSE06, DD-r²SCAN, HISS and r²SCAN the carrier changes its orbital on the defect between the minima. The curves keep to one orbital, so barriers beyond that change are less sure.", "In HISS an atom moves by over 0.6 Å, so one straight vibration describes the change only roughly."]}, "run_times": ["HSE06 relaxation and search for lower electronic states in our DFT code, 4 runs (156 atoms): 37 to 43 s each on one H100.", "HSE06 in our DFT code: both charges' relaxations, the points of both curves, and the searches for lower electronic states (156 atoms): 272 s on one H100.", "HSE06 relaxation of the perfect supercell, and band edges in the primitive cell, in our DFT code (156 atoms): 19 s on one H200.", "HSE06 electron–phonon couplings with the band edges in our DFT code (156 atoms): 191 s on one H100.", "DD-r²SCAN in our DFT code: both charges' relaxations, the points of both curves, and the searches for lower electronic states (156 atoms): 361 s on one H100.", "DD-r²SCAN relaxation of the perfect supercell, and band edges in the primitive cell, in our DFT code (156 atoms): 17 s on one H200.", "HISS in our DFT code: both charges' relaxations, the points of both curves, and the searches for lower electronic states (156 atoms): 382 s on one H100.", "HISS relaxation of the perfect supercell, and band edges in the primitive cell, in our DFT code (156 atoms): 28 s on one H200.", "r²SCAN in our DFT code: both charges' relaxations, the points of both curves, and the searches for lower electronic states (156 atoms): 1,535 s on 32 vCPUs (AMD EPYC 9755).", "r²SCAN relaxation of the perfect supercell, and band edges in the primitive cell, in our DFT code (156 atoms): 12 s on one H200."]}